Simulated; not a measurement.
{"formula": "Zr6CI14", "space_group": "Cmce", "property": "refractive index and optical absorption", "method": {"name": "r²SCAN+rVV10 by independent particles, moved to HSE06's gap, without excitons, local fields, phonons or spin–orbit coupling", "program": "dft", "known_error": "In our tests on 54 crystals with direct gaps over 1.2 eV, it missed the refractive index measured below the gap by 3% on average, while Abbe numbers were about a quarter too high, and absorption near the edge was often only half the measured."}, "notes": ["If p, d or f levels of I form a band edge, spin–orbit coupling mixes them, which can brighten a weak or forbidden transition, though not one that parity forbids, and can shrink the spread between polarisations.", "The onsets share the error of HSE06's gap. In our tests on 150 semiconductors to which it gave 1 to 4 eV, HSE06 missed the measured gap by 0.3 eV on average, and was up to about 1 eV too narrow in ionic ones.", "Coordinates of k are in the reciprocal axes of the conventional cell."], "caution": "Some of these results are doubtful; see the notes after them.", "values": {"refractive_index_at_long_wavelengths": 2.72, "electronic_permittivity": 7.39, "refractive_index_at_589_nm": 3.57, "refractive_index_at_589_nm_by_polarisation": {"along a": 3.74, "along b": 3.21, "along c": 3.72}, "birefringence_at_long_wavelengths": 0.066, "birefringence_at_589_nm": 0.536, "abbe_number": null, "onset_of_direct_absorption_at_1_per_μm_eV": 1.47, "onset_above_band_gap_eV": 0.18, "onset_of_direct_absorption_at_10_per_μm_eV": 1.67, "direct_absorption_at_589_nm_per_μm": 12, "efficiency_of_an_ideal_solar_cell_0.5_μm_thick_by_direct_absorption_percent": 25.7}, "structure": {"cell": {"a": 15.774, "b": 14.315, "c": 12.886}, "sites": [["Zr", "8f", 0, 0.1336, 0.0966], ["Zr", "16g", 0.1067, 0.0636, 0.8909], ["C", "4a", 0, 0, 0], ["I", "8d", 0.2536, 0, 0], ["I", "8e", 0.25, 0.3475, 0.25], ["I", "8f", 0, 0.1522, 0.7338], ["I", "16g", 0.1248, 0.0909, 0.2498], ["I", "16g", 0.1252, 0.2425, 0.991]], "relaxed_in": "r²SCAN+rVV10", "starting_structure": "a calculated one from the Materials Project"}, "ground_state": {"method": "r²SCAN+rVV10", "program": "dft", "energy_above_hull_meV_per_atom": 0, "magnetic_order": "none"}, "notes_on_the_results": {"notes": ["Every transition is moved up by 0.37 eV, which makes the least direct gap 1.33 eV, as in HSE06. The band gap in HSE06 is 1.29 eV, and without phonons nothing is absorbed between the two.", "The transition across r²SCAN+rVV10's least direct gap, at the zone-boundary point k = (1, 0, 0), is weak: its Kane energy 2|p|²/m is 0.08 eV, as a mean over polarisations (0.00 along a, 0.00 along b and 0.25 along c). The first transition at that point whose mean Kane energy is 1 eV or more lies 1.08 eV higher.", "Some polarisation reaches 1 per μm at 1.41 eV, and at 1.60 eV all of them do, a spread of 0.19 eV. By axis, it is first reached at 1.60 eV along a, 1.46 eV along b and 1.41 eV along c.", "Up to 8 eV, the mean ε₂, smoothed by 0.1 eV, has 5 peaks, of which the lowest in energy and the most prominent are 2.6 at 1.7 eV, 9.6 at 2.7 eV, 6.6 at 4.0 eV and 5.8 at 7.0 eV.", "Light of 589 nm lies above the direct gap, so the index there is the real part of a complex one, which we haven't tested and which can change fast with the wavelength. The mean index rises by 0.8278 from 656 to 486 nm, for an Abbe number of 3.1, which doesn't count, since the crystal absorbs at or near those wavelengths.", "Sunlight (AM1.5G) offers 36.2 mA/cm² above the band gap of 1.29 eV, of which a film 500 nm thick on a mirror, with no reflection at its front, absorbs 28.4. With only the radiative loss of a perfect absorber with that gap, a film's efficiency would be 25.7%.", "The remaining notes are on the crystal's structure and ground state.", "At its size, the gap in r²SCAN+rVV10 is typically 20 to 40% too narrow, by our tests, and can be under half the real one."]}, "run_times": {"this_property": ["HSE06 single point (42 atoms, 4 k-points): 37 s on 32 vCPUs (Intel Xeon).", "r²SCAN+rVV10 single point with independent-particle optics (42 atoms, 32 k-points, 621 bands, k·p interpolation between the k-points): 3.8 min on 16 vCPUs (Intel Xeon).", "r²SCAN+rVV10 single point with independent-particle optics (42 atoms, 32 k-points, 1 k-point for the optics, 129 empty bands): 3.2 min on 16 vCPUs (Intel Xeon).", "Together these used 2.2 vCPU-hours."]}}